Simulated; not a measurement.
{"formula": "CdMoTeO6", "space_group": "P-42_1m", "property": "relaxed structure and ground state", "method": {"name": "PBEsol", "program": "dft", "in_general": "The crystal is relaxed with density functional theory in a plane-wave PAW code, using PBEsol, a GGA functional, with spin. DFT starts from a learned potential's guess (PET-MAD or PET-OMat) where that lies near the starting structure, and from the starting structure too where the guess goes far. A few collinear magnetic orders are tried wherever a moment survives, and the relaxation keeps the starting symmetry unless such an order lowers it. All this is at 0 K, for perfectly ordered crystals, without zero-point energy, spin–orbit coupling, a Hubbard U or long-range dispersion forces."}, "values": {"volume_Å3_per_atom": 13.87, "density_g_per_cm3": 5.75, "formation_energy_eV_per_atom": -1.541, "band_gap_eV": 3.05, "least_direct_gap_eV": 3.2, "magnetic_order": "none"}, "structure": {"cell": {"a": 5.267, "c": 8.998}, "sites": [["Cd", "2a", 0, 0, 0], ["Mo", "2c", 0, 0.5, 0.3152], ["Te", "2c", 0, 0.5, 0.7372], ["O", "4e", 0.1823, 0.6823, 0.4321], ["O", "4e", 0.2821, 0.7821, 0.7858], ["O", "4e", 0.3045, 0.8045, 0.1257]], "relaxed_in": "PBEsol", "starting_structure": "a measured one from the Crystallography Open Database", "before_relaxation": {"space_group": "P-42_1m", "cell": {"a": 5.286, "c": 9.066}, "sites": [["Cd", "2a", 0, 0, 0], ["Mo", "2c", 0, 0.5, 0.314], ["Te", "2c", 0, 0.5, 0.7424], ["O", "4e", 0.1803, 0.6803, 0.4299], ["O", "4e", 0.2821, 0.7821, 0.7872], ["O", "4e", 0.309, 0.809, 0.1231]]}}, "measured": ["Measured at an unlisted temperature: a = 5.286 Å and c = 9.066 Å (Zhao et al., Journal of Materials Chemistry C, 2013; COD 7233205). The relaxed volume is 1.5% smaller. In the measured cell, the relaxed fractional coordinates put every atom within 0.05 Å of its measured place."], "notes_on_the_results": {"notes": ["Relaxed CdMoTeO₆: space group P-42_1m, 18 atoms in the primitive cell, 13.87 Å³ per atom, 5.75 g/cm³", "Neighbours: Cd has 8 O (4 at 2.22 and 4 at 2.69 Å). Mo has 4 O (2 at 1.72 and 2 at 1.86 Å) [MoO₄ tetrahedron, angles 104 to 121°]. Te has 4 O (2 at 1.91 and 2 at 2.15 Å, the nearest two 100° apart). O1 has 1 Mo at 1.72 Å. O2 has 1 Mo at 1.86 Å, 1 Te at 2.15 Å (Mo–O–Te 139°) and 2 Cd at 2.69 Å. O3 has 1 Te at 1.91 Å and 2 Cd at 2.22 Å. The shortest Cd–Cd distance is 3.72 Å and Cd–Mo 3.87 Å.", "The strongest bonds, judged by their lengths, form layers, and the shortest contact between those is O–O at 2.99 Å.", "Formation energy: −1.541 eV per atom, from hcp Cd (space group P6_3/mmc), bcc Mo (space group Im-3m), trigonal Te (space group P3_121) and O₂ molecules.", "Magnetism: no moments survive from a start with parallel spins.", "Band gap (PBEsol): 3.05 eV, indirect, from Γ to a point near k = (0.46, 0.01, 0.5). The least direct gap is 3.20 eV, at a point near k = (0.42, 0.05, 0.5). Here k is in the reciprocal axes of the conventional cell."]}, "run_times": {"this_calculation": ["PBEsol single point (18 atoms, 36 k-points, spin-polarised): 11 s on 4 vCPUs (AMD EPYC).", "PBEsol relaxation (18 atoms, 36 k-points, 9 steps): 36 s on 4 vCPUs (AMD EPYC).", "PBEsol relaxation (18 atoms, 150 k-points, 2 steps): 8 s on 16 vCPUs (AMD EPYC).", "PBEsol single point with band energies, 3 runs (18 atoms, 36 k-points): from 11 s (bands at 28 k-points) to 26 s (bands at 44 k-points) on 4 vCPUs (AMD EPYC), summing to 49 s.", "Together these used 8.5 vCPU-minutes."]}}